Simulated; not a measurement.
{"material": "amorphous SiO₂/largely crystalline HfO₂ with an oxide layer of W", "family": "dipole layers between amorphous silica and largely crystalline hafnia", "design": {"dopant": "W", "codopant": null, "share": 50}, "added_cations_1e14_per_cm2": {"W": 7.26}, "method": "Learned potentials made this structure. NEP89 quenched the two films, and PET-MAD relaxed them, and then, with every mass set to 25 u, melted the middle of the stack at 5000 K, held it at 3200 K for 4.5 ps, cooled it to 1400 K in 9 ps and then to 100 K, and relaxed it. r²SCAN at 500 eV (PAW, Γ point, dipole correction) then relaxed it for up to 12 steps, towards 0.12 eV/Å. Atoms tagged 0 stayed where the potentials put them, and those tagged 2 moved as one body. The undoped stacks' and crystalline oxides' values were calculated beforehand in the DFT code, with the same PAW files. A threshold shift is the vacuum step of a blank, which is the same stack with a layer of HfO₂, less this stack's.", "check_against_measurements": "This method missed its check: for six elements, differences between mean shifts were 0.32 V off, where 0.25 was allowed and predicting no change gives 0.44. That supports a large change's direction, and not its size. The other quantities are unchecked. No measured shift was compared for W.", "limits": "There is no silicon channel, gate metal or fixed charge, and the layer was put at the interface by hand. The potentials have no explicit long-range electrostatics. PET-MAD's energies favour large dipoles more than r²SCAN's do, so it probably exaggerates differences between layers. The slab's free faces can set its gap. The melt's height is fixed by an assumed volume for each oxide, which the added thickness mostly repeats.", "note": "This is one small glass. Its step scatters from glass to glass by 0.6 to 1.2 V, depending on the layer, so only the mean of many is a prediction. A state's shares are as the DFT code divides it among the atoms, and another division would give other shares.", "zero_of_the_shifts": "The blank only adds HfO₂ to HfO₂, which should shift nothing, yet its vacuum step lies 0.26 ± 0.05 V from that of the stack with no layer, for an unknown cause. So the zero of these shifts is unsure by about that much, and those from the blank were mostly more negative than the measured ones. This layer's mean shift is negative from the blank and positive from the stack with no layer, so the calculation doesn't show which way it moves a threshold.", "threshold_shift_of_all_cells_V": {"mean": -0.239, "standard_error": 0.08, "cells": 127, "mean_from_the_stack_with_no_layer": 0.022}, "r2SCAN": {"vacuum_step_hafnia_less_silica_eV": -1.805, "slab_gap_eV": 3.074, "highest_filled_state_shares": {"Si": 0.0, "O": 0.94, "Hf": 0.06, "W": 0.0}, "lowest_empty_state_shares": {"Si": 0.02, "O": 0.37, "Hf": 0.02, "W": 0.59}, "threshold_shift_V": 0.2, "largest_force_left_eV_per_angstrom": 0.107, "dopants": {"W": {"effective_coordination_number": 4.35, "oxygen_bond_angstrom": 1.826, "share_of_its_oxygens_on_Si": 0.12, "share_of_its_oxygens_on_Hf": 0.56}}, "Si_O_Si_bridges": 46, "oxygens_on_one_Si": 4, "O_O_bonds": 0}, "structure_from_the_learned_potentials": {"cell_angstrom": [10.5, 10.5, 31.0], "elements": "Si Si O O Si O O Si O Si Si Si O O O O Si Si O O O O Si O O O O O Si O Si O O O O O Si O Si O Si O O O O O O O O O Si O Si Si Si Si O Si O O O O O Si Si O O O O O O Si O Hf O Hf O O O O O O O O O Hf O Hf Hf O O O O O O Hf Hf O Hf Hf O O O O O O Hf Hf O Hf Hf Hf O O Hf O Hf O O Hf O Hf O O Hf Hf O Hf O O O O O O Hf O O O O Hf O Hf O O O O W O O W W O O O O O O W O O W O O W O W O O O O O O O O O W", "tags": "01100001000110100010110101011010010101101011100000010111000111101101010122212111112121121221121211112112222111212221222222221211222111221122111111111111111111111111111111111111", "positions_angstrom": [[4.136, 7.156, 6.419], [6.93, 9.741, 11.98], [7.725, 2.279, 11.124], [8.192, 3.64, 8.738], [0.783, 10.255, 6.071], [3.46, 0.611, 9.103], [5.888, 6.121, 8.638], [3.965, 6.356, 11.684], [10.328, 5.417, 8.016], [1.398, 2.364, 6.565], [1.23, 7.497, 5.99], [5.373, 7.641, 13.892], [8.006, 9.238, 10.865], [1.045, 3.868, 6.141], [2.527, 2.872, 10.064], [9.166, 0.664, 8.936], [3.33, 0.616, 7.496], [4.938, 7.411, 9.035], [6.253, 7.168, 15.187], [4.761, 0.127, 6.957], [5.845, 2.006, 12.885], [4.985, 6.388, 12.94], [5.347, 4.935, 7.616], [3.432, 1.015, 11.699], [4.253, 4.158, 8.525], [6.185, 8.717, 13.012], [7.31, 9.97, 7.172], [1.24, 6.455, 10.025], [9.131, 8.094, 10.885], [4.71, 5.647, 6.3], [8.6, 3.347, 10.279], [0.608, 2.029, 7.946], [0.932, 1.259, 5.436], [1.09, 0.671, 10.213], [3.703, 7.352, 7.978], [3.891, 4.894, 11.058], [5.804, 9.42, 7.24], [5.077, 2.604, 10.466], [9.003, 5.652, 12.332], [8.168, 1.87, 6.791], [10.495, 1.507, 9.345], [9.794, 10.191, 6.667], [7.801, 0.282, 12.863], [5.784, 0.054, 11.172], [2.521, 6.892, 12.217], [0.265, 6.257, 5.547], [1.03, 7.616, 7.62], [5.348, 8.243, 6.172], [2.071, 10.156, 7.089], [5.714, 8.797, 8.744], [7.937, 3.423, 7.164], [10.103, 2.767, 10.255], [8.584, 0.428, 7.414], [2.596, 1.259, 10.321], [3.938, 3.669, 10.02], [1.027, 6.883, 11.594], [6.418, 3.913, 6.987], [10.377, 4.962, 6.454], [2.784, 7.264, 5.562], [4.492, 7.4, 10.569], [0.145, 8.272, 11.528], [8.555, 4.686, 11.134], [2.208, 7.64, 21.87], [0.256, 6.779, 8.785], [5.02, 1.426, 11.592], [8.383, 7.062, 11.882], [2.973, 2.084, 6.866], [9.438, 7.55, 9.372], [0.846, 8.879, 5.22], [0.125, 5.762, 12.347], [8.918, 4.305, 6.209], [7.474, 1.848, 12.673], [3.512, 0.345, 25.716], [10.132, 7.343, 24.252], [5.998, 2.094, 23.952], [9.23, 5.572, 21.588], [5.996, 5.592, 23.96], [4.466, 7.931, 17.51], [2.151, 0.714, 21.722], [9.32, 2.096, 20.242], [7.587, 3.311, 18.539], [8.332, 5.298, 13.746], [0.746, 9.091, 23.96], [9.154, 2.858, 16.451], [0.744, 5.594, 23.966], [0.724, 9.199, 18.269], [0.29, 7.202, 18.552], [2.219, 2.094, 25.344], [8.069, 2.259, 21.718], [8.76, 3.842, 25.721], [8.721, 2.098, 23.757], [3.963, 3.327, 19.636], [10.02, 0.42, 22.149], [3.474, 2.1, 23.76], [4.672, 8.917, 20.281], [10.131, 3.843, 24.249], [3.798, 2.302, 21.491], [9.926, 7.45, 22.184], [9.702, 3.045, 18.468], [0.718, 2.09, 21.33], [5.996, 9.092, 23.957], [9.932, 9.348, 19.758], [9.95, 3.576, 22.183], [3.472, 9.091, 23.764], [3.51, 3.843, 25.719], [8.718, 5.592, 23.764], [2.218, 5.592, 25.349], [3.064, 9.377, 21.543], [7.561, 4.186, 21.766], [9.114, 9.201, 21.52], [2.218, 9.092, 25.348], [5.833, 0.168, 20.355], [8.76, 0.346, 25.711], [8.759, 7.343, 25.722], [7.467, 9.091, 25.345], [2.178, 3.489, 21.744], [10.135, 0.343, 24.244], [6.319, 3.842, 25.77], [3.469, 5.592, 23.762], [7.469, 2.094, 25.341], [3.509, 7.342, 25.717], [4.884, 0.344, 24.246], [6.321, 0.345, 25.77], [1.069, 3.841, 25.776], [2.778, 5.782, 21.718], [7.467, 5.592, 25.347], [4.666, 6.924, 22.096], [3.041, 2.042, 18.287], [1.072, 0.344, 25.77], [1.069, 7.345, 25.78], [6.319, 7.344, 25.773], [8.448, 0.459, 15.452], [3.89, 0.875, 19.827], [2.43, 3.409, 13.597], [4.881, 3.843, 24.245], [8.721, 9.089, 23.762], [4.766, 4.013, 22.165], [4.741, 0.364, 22.127], [0.747, 2.095, 23.957], [4.882, 7.341, 24.246], [9.565, 4.856, 19.624], [6.125, 5.67, 21.586], [0.204, 9.664, 16.311], [2.966, 0.048, 17.5], [2.63, 5.757, 19.557], [0.777, 5.627, 21.083], [8.377, 3.916, 15.048], [0.698, 4.429, 17.834], [2.503, 2.9, 16.538], [5.824, 3.545, 18.809], [0.859, 5.646, 19.168], [1.037, 7.708, 14.336], [10.487, 4.334, 14.847], [0.656, 1.799, 15.004], [5.701, 4.989, 17.381], [6.214, 2.218, 20.434], [2.352, 9.093, 19.485], [4.081, 9.344, 18.417], [8.472, 2.667, 13.655], [5.712, 10.183, 18.372], [10.002, 0.814, 16.052], [5.047, 2.419, 17.642], [7.676, 6.86, 21.229], [2.376, 7.276, 15.286], [6.714, 3.686, 15.317], [6.744, 6.332, 16.777], [10.142, 1.028, 17.897], [1.979, 7.947, 16.867], [7.537, 0.051, 21.376], [7.182, 7.412, 18.013], [3.933, 8.094, 14.561], [8.289, 5.498, 16.403], [1.274, 2.337, 19.38], [5.72, 5.127, 19.785], [2.388, 5.466, 15.424], [1.605, 3.588, 15.07]]}, "structure_after_r2SCAN": {"cell_angstrom": [10.5, 10.5, 31.0], "elements": "Si Si O O Si O O Si O Si Si Si O O O O Si Si O O O O Si O O O O O Si O Si O O O O O Si O Si O Si O O O O O O O O O Si O Si Si Si Si O Si O O O O O Si Si O O O O O O Si O Hf O Hf O O O O O O O O O Hf O Hf Hf O O O O O O Hf Hf O Hf Hf O O O O O O Hf Hf O Hf Hf Hf O O Hf O Hf O O Hf O Hf O O Hf Hf O Hf O O O O O O Hf O O O O Hf O Hf O O O O W O O W W O O O O O O W O O W O O W O W O O O O O O O O O W", "tags": "01100001000110100010110101011010010101101011100000010111000111101101010122212111112121121221121211112112222111212221222222221211222111221122111111111111111111111111111111111111", "positions_angstrom": [[4.136, 7.156, 6.419], [6.966, 9.819, 11.964], [7.741, 2.386, 11.193], [8.192, 3.64, 8.738], [0.783, 10.255, 6.071], [3.46, 0.611, 9.103], [5.888, 6.121, 8.638], [3.959, 6.398, 11.69], [10.328, 5.417, 8.016], [1.398, 2.364, 6.565], [1.23, 7.497, 5.99], [5.41, 7.706, 13.854], [8.059, 9.332, 10.864], [1.045, 3.868, 6.141], [2.531, 2.879, 10.063], [9.166, 0.664, 8.936], [3.33, 0.616, 7.496], [4.938, 7.411, 9.035], [6.36, 7.235, 15.096], [4.761, 0.127, 6.957], [5.835, 2.052, 12.918], [4.982, 6.433, 12.946], [5.347, 4.935, 7.616], [3.445, 1.037, 11.698], [4.253, 4.158, 8.525], [6.202, 8.767, 12.947], [7.31, 9.97, 7.172], [1.246, 6.475, 10.024], [9.158, 8.165, 10.858], [4.71, 5.647, 6.3], [8.626, 3.388, 10.278], [0.608, 2.029, 7.946], [0.932, 1.259, 5.436], [1.096, 0.678, 10.214], [3.703, 7.352, 7.978], [3.845, 4.938, 11.058], [5.804, 9.42, 7.24], [5.077, 2.671, 10.504], [9.042, 5.727, 12.289], [8.168, 1.87, 6.791], [10.497, 1.504, 9.343], [9.794, 10.191, 6.667], [7.804, 0.35, 12.895], [5.828, 0.144, 11.161], [2.531, 6.976, 12.218], [0.265, 6.257, 5.547], [1.03, 7.616, 7.62], [5.348, 8.243, 6.172], [2.071, 10.156, 7.089], [5.714, 8.797, 8.744], [7.937, 3.423, 7.164], [10.109, 2.765, 10.255], [8.584, 0.428, 7.414], [2.603, 1.266, 10.318], [3.924, 3.705, 10.028], [1.05, 6.957, 11.575], [6.418, 3.913, 6.987], [10.377, 4.962, 6.454], [2.784, 7.264, 5.562], [4.499, 7.423, 10.568], [0.172, 8.346, 11.495], [8.64, 4.766, 11.076], [2.409, 8.092, 21.988], [0.256, 6.779, 8.785], [5.023, 1.481, 11.61], [8.406, 7.132, 11.852], [2.973, 2.084, 6.866], [9.45, 7.583, 9.359], [0.846, 8.879, 5.22], [0.155, 5.863, 12.364], [8.918, 4.305, 6.209], [7.464, 1.916, 12.723], [3.704, 0.798, 25.858], [10.323, 7.796, 24.395], [6.19, 2.547, 24.095], [9.418, 6.01, 21.725], [6.187, 6.046, 24.102], [4.592, 8.426, 17.649], [2.359, 1.175, 21.84], [9.507, 2.513, 20.378], [7.767, 3.667, 18.647], [8.368, 5.346, 13.694], [0.938, 9.544, 24.102], [9.312, 3.088, 16.534], [0.936, 6.047, 24.108], [0.888, 9.535, 18.448], [0.445, 7.56, 18.723], [2.41, 2.547, 25.487], [8.266, 2.702, 21.86], [8.952, 4.295, 25.863], [8.913, 2.552, 23.899], [4.172, 3.77, 19.761], [10.222, 0.861, 22.292], [3.666, 2.554, 23.903], [4.859, 9.388, 20.43], [10.323, 4.296, 24.392], [4.002, 2.748, 21.623], [10.111, 7.89, 22.332], [9.872, 3.388, 18.568], [0.912, 2.537, 21.461], [6.188, 9.545, 24.1], [10.1, 9.742, 19.912], [10.138, 4.012, 22.326], [3.664, 9.544, 23.906], [3.701, 4.296, 25.861], [8.91, 6.045, 23.906], [2.409, 6.045, 25.492], [3.268, 9.829, 21.675], [7.749, 4.628, 21.934], [9.301, 9.644, 21.685], [2.409, 9.545, 25.49], [6.044, 0.62, 20.505], [8.952, 0.799, 25.853], [8.95, 7.796, 25.865], [7.658, 9.545, 25.488], [2.378, 3.927, 21.867], [10.326, 0.797, 24.386], [6.511, 4.295, 25.913], [3.661, 6.045, 23.905], [7.66, 2.547, 25.483], [3.7, 7.795, 25.86], [5.076, 0.797, 24.388], [6.513, 0.798, 25.913], [1.261, 4.295, 25.919], [2.944, 6.227, 21.857], [7.658, 6.045, 25.49], [4.869, 7.372, 22.236], [3.227, 2.481, 18.402], [1.263, 0.797, 25.913], [1.26, 7.798, 25.922], [6.51, 7.797, 25.915], [8.62, 0.661, 15.593], [4.089, 1.321, 19.945], [2.586, 3.557, 13.666], [5.072, 4.296, 24.388], [8.912, 9.542, 23.905], [4.954, 4.468, 22.303], [4.935, 0.819, 22.269], [0.938, 2.548, 24.1], [5.073, 7.794, 24.389], [9.772, 5.2, 19.776], [6.312, 6.105, 21.712], [0.372, 9.949, 16.512], [3.2, 0.516, 17.604], [2.799, 6.145, 19.691], [0.955, 6.057, 21.213], [8.512, 4.049, 15.064], [0.828, 4.814, 17.918], [2.589, 3.22, 16.622], [6.01, 3.971, 18.928], [1.034, 5.991, 19.288], [1.103, 8.018, 14.398], [10.567, 4.47, 14.785], [0.799, 1.999, 15.087], [5.936, 5.373, 17.489], [6.404, 2.663, 20.594], [2.537, 9.562, 19.598], [4.293, 9.841, 18.555], [8.43, 2.719, 13.758], [5.952, 10.629, 18.528], [10.155, 1.083, 16.199], [5.208, 2.866, 17.749], [7.868, 7.286, 21.349], [2.427, 7.514, 15.333], [6.854, 4.002, 15.479], [7.038, 6.543, 16.674], [10.347, 1.377, 18.041], [2.128, 8.172, 16.934], [7.728, 0.494, 21.549], [7.461, 7.767, 17.766], [4.019, 8.213, 14.573], [8.602, 5.725, 16.348], [1.462, 2.799, 19.511], [5.944, 5.55, 19.902], [2.392, 5.695, 15.419], [1.716, 3.809, 15.102]]}, "run_times": ["melt and quench of 2 cells with the learned potential PET-MAD, 64 runs (176 atoms): 2,266 to 5,828 s each on 4 vCPUs (AMD EPYC, Intel Xeon).", "r²SCAN relaxation, 126 runs (176 atoms): 113 to 816 s each on 16 vCPUs (AMD EPYC, Intel Xeon).", "HSE06 single point, 4 runs (176 atoms): 574 to 992 s each on 16 vCPUs (AMD EPYC, Intel Xeon).", "r²SCAN relaxation (176 atoms): 554 s on 16 vCPUs (AMD EPYC)."]}